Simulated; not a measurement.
{"formula": "BaLa2PdO5", "space_group": "P4/mbm", "property": "point defect", "of": {"defect": "Y on Ba's site"}, "method": {"name": "r²SCAN supercell at one k-point, searched from several starting structures in PBEsol, corrected for its size, and set against HSE06's band edges", "program": "VASP 6.6.1, with our DFT code for the band edges and the permittivity, and pydefect 0.10.1 for the correction", "known_error": "Twenty donors' levels were 0.15 eV from measured ones on average, but the seven deeper than 0.1 eV were 0.4 off and the worst 1.4; formation energies were 0.5 eV off for Schottky and Frenkel pairs, nearly all in halides, and a like calculation of neutral oxygen vacancies was 0.8 eV off."}, "notes": ["Charges from +1 to −3 were calculated, in a supercell of 72 atoms whose images lie 11.4 Å apart. There, at one mean-value k-point, away from Γ, VASP relaxed 17 defect structures with PBEsol, and then, with r²SCAN, the best at each charge that the defect held. A relaxation stops, often at its first step in the second functional, once it is predicted to gain under 4 meV more in the first or 8 meV in the second, and that gain is counted. One that runs out of steps may have up to 50 meV left. The size correction (after Kumagai and Oba) uses a static permittivity of 26 to 31 by axis.", "The remaining notes are on the crystal's structure and ground state.", "In our tests on compounds of Rh, Ir, Pd, Pt or Au with oxygen or a halogen, the gap in r²SCAN was typically 30 to 50% narrower than HSE06's, which may itself be too wide."], "caution": "Some of these results are doubtful; see the notes after them.", "structure": {"cell": {"a": 6.886, "c": 5.939}, "sites": [["Ba", "2a", 0, 0, 0], ["La", "4h", 0.1747, 0.6747, 0.5], ["Pd", "2d", 0, 0.5, 0], ["O", "2b", 0, 0, 0.5], ["O", "8k", 0.3581, 0.8581, 0.2448]], "relaxed_in": "r²SCAN", "starting_structure": "a calculated one from the Open Quantum Materials Database"}, "values": {"stable_charges": null, "transition_levels": null}, "ground_state": {"method": "r²SCAN", "program": "our DFT code", "energy_above_hull_meV_per_atom": 0, "magnetic_order": "none"}, "notes_on_the_results": {"notes": ["The band edges are HSE06's, by our DFT code, 4.3 eV apart. Aligned by the mean electrostatic potential, HSE06's valence-band top lies 0.90 eV below r²SCAN's, and its conduction-band bottom 0.59 eV above r²SCAN's, whose gap is 2.78 eV with the supercell's settings. Unless it is said below, a deep level stays put while those edges move, so its depth changes by that edge's shift.", "The defect's levels aren't settled, since at a charge of −1 and −3 a run didn't finish or didn't settle.", "The study goes on without counting those runs of the defect, so none of the numbers below is settled. That leaves no calculated state at a charge of −3, though one there may be stable. It may lie far lower, so any formation energy below may be far too high, and any charge beyond those that were calculated is a guess. As the Fermi level rises through the gap, the defect's charge goes from +1 to 0, then −1, then −2. (+1/0) lies 3.14 eV above the valence-band top and 1.13 eV below the conduction-band bottom. (0/−1) lies 3.25 eV above the valence-band top and 1.02 eV below the conduction-band bottom. (−1/−2) lies 4.02 eV above the valence-band top and 0.25 eV below the conduction-band bottom. A missing state could only deepen the donor level.", "At a charge of +1, it has 5 O at 2.21 to 2.36 Å and 4 Pd at 3.45 Å, where Ba had 10 O at 2.97 to 3.02 Å and 4 Pd at 3.44 Å (of which 5 O are now 3.52 to 3.81 Å away), and lies 0.7 Å off the site. At a charge of 0, with one unpaired electron and 66% of the atoms' spin on one Pd, it has 5 O at 2.23 to 2.38 Å and 4 Pd at 3.42 to 3.48 Å, where Ba had 10 O at 2.97 to 3.02 Å and 4 Pd at 3.44 Å (of which 5 O are now 3.49 to 3.85 Å away), and lies 0.8 Å off the site. At a charge of −1, with two unpaired electrons and 67% of the atoms' spin on two Pd, it has 5 O at 2.25 to 2.39 Å and 4 Pd at 3.42 to 3.50 Å, where Ba had 10 O at 2.97 to 3.02 Å and 4 Pd at 3.44 Å (of which 5 O are now 3.53 to 3.88 Å away), and lies 0.8 Å off the site. At a charge of −2, with one unpaired electron and 66% of the atoms' spin on one Pd, it has 5 O at 2.28 to 2.39 Å and 4 Pd at 3.44 to 3.49 Å, where Ba had 10 O at 2.97 to 3.02 Å and 4 Pd at 3.44 Å (of which 5 O are now 3.54 to 3.86 Å away), and lies 0.8 Å off the site.", "Formation energy, not settled: 2.58 eV with the Fermi level in mid-gap (0.44 eV at the valence-band top and 2.31 eV at the conduction-band bottom), under the conditions of growth that favour the defect most, with chemical potentials, counted from the elements at 0 K, of −7.22 eV for Y and −4.37 eV for Ba, in equilibrium with elemental Pd, solid La₄PdO₇ (structure by analogy) and solid Y₂O₃ from the Materials Project.", "At a charge of 0 the defect can capture a hole from the valence-band top, which frees 3.14 eV. Its luminescence isn't settled, since its levels aren't, so these numbers are only for information. The atoms then move, by 2.5 amu^½ Å in mass-weighted distance, and give 1.00 eV to phonons, so the emission peaks at 2.14 eV. Of that relaxation, 0.23 eV is the correction for the cell's size, mostly for the ions' polarisation beyond it. The motion and its forces are only those within the cell. By the forces that set off that motion, the phonons' mean energy is 62 meV, and so the Huang–Rhys factor is 16. That makes the band 0.59 eV wide at half its height in the cold, and 0.64 eV at 300 K. The two states' parabolas cross 1.1 eV up, which is the classical barrier to capture without light. Any error in HSE06's gap passes into these energies.", "At a charge of −1 and −3 at least one starting structure didn't settle, or rearranged the whole cell, and is left out. That near the conduction-band bottom, and at so high a charge, (−1/−2) may not lie in the gap at all, given the error of the correction for the cell's size.", "Each charge's spin was chosen in PBEsol, at a k-point that splits degenerate levels, so a higher one may be the true one. This Y has its usual valence at a charge of +1, so at −2 the last electrons may be trapped on the host's atoms beside it. Places off the site weren't searched at a charge of +1, and so small an ion may lie lower at one. Only the nearest neighbours are listed, so longer bonds may be left out."]}, "run_times": {"this_property": ["Our DFT code, r²SCAN single point (18 atoms, 36 k-points): 6 s on 4 vCPUs (AMD EPYC).", "Our DFT code, HSE06 single point with band energies (18 atoms, 36 k-points, bands at 4 k-points): 97 s on 16 vCPUs (AMD EPYC).", "Our DFT code, r²SCAN single point with band energies (18 atoms, 5×5×5 k-mesh, bands at 4 k-points): 9 s on 4 vCPUs (AMD EPYC).", "Our DFT code, r²SCAN DFPT Γ-point phonons, permittivity and Born charges with their ground state (18 atoms, 48 k-points, further k-points of its own for the field's response): 34 s on 16 vCPUs (AMD EPYC).", "pydefect, finite-size charge corrections, 14 runs: 2 to 6 s each on 4 vCPUs, summing to 41 s.", "Its runs, timed or not, include those on the perfect crystal, and any on an element, but not those behind its hull of competing phases."]}}